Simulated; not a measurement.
{"formula": "ScMgAl", "space_group": "P6_3/mmc", "property": "Bader charges", "method": {"name": "r²SCAN, with Bader's analysis of the density", "program": "our DFT code", "known_error": "In our tests on over 100 crystals, our DFT code's and VASP's mean charges of an element differed by 0.01 e in the median, and by about 0.3 e at most, in perchlorates, where our DFT code's match a calculation with all the electrons."}, "notes": ["A Bader charge is not an oxidation state: in a salt it's usually smaller, and in an alloy it also counts how the atoms share the space.", "Our own script averages the atoms' charges, and gives any maximum of the density on a bond between two like atoms of a non-metal or metalloid to those atoms.", "Electrons between the atoms, as in an electride, count as an atom's unless the density has a maximum there."], "structure": {"cell": {"a": 4.712, "c": 6.405}, "sites": [["Sc", "2a", 0, 0, 0], ["Mg", "2c", "1/3", "2/3", 0.25], ["Al", "2d", "1/3", "2/3", 0.75]], "relaxed_in": "r²SCAN", "starting_structure": "a calculated one from the Alexandria database"}, "values": {"mean_charges_e": {"Sc": 1.27, "Mg": 1.42, "Al": -2.68}, "mean_basin_volumes_Å3": {"Sc": 14.2, "Mg": 7.2, "Al": 40.2}}, "ground_state": {"method": "r²SCAN", "program": "our DFT code", "energy_above_hull_meV_per_atom": 57, "magnetic_order": "none"}, "run_times": {"this_property": ["Our DFT code, r²SCAN single point with Bader charges (6 atoms, 968 k-points): 11 s on 4 vCPUs (Intel Xeon)."]}}